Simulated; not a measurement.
{"step": "Mo(CH2CHCH2)Cp(CO)* → Mo(CH2CHCH2)(Cp)* + CO*", "abbreviations": {"Cp": "cyclopentadienyl, C5H5"}, "face": "Mo(110)", "about": "Part of a network of reactions for the thermal atomic layer deposition of Mo on itself. The slab was cut from the crystal at rev-vdW-DF2's lattice (a = 3.149 Å), and is 6.7 Å thick, with its lowest 50% of atoms held. In rev-vdW-DF2's tests of this slab with Cl, CO and an adatom, a finer k-mesh than the energies' moved an energy of adsorption by up to 0.03 eV (1.5%), a wider cell (where the site was the same) by 0.02 eV (0.8%), and more held layers by 0.02 eV (0.9%), where the percentages are of those energies' mean size. ", "method": "Plane-wave PAW DFT in our DFT code. rev-vdW-DF2 made the structures and vibrations, from starts that learned potentials proposed, and r²SCAN+rVV10, optB88-vdW and RPBE are single points on those structures. optB88-vdW is close kin to rev-vdW-DF2, so their agreement shows little, and RPBE has no dispersion, so it binds large fragments too weakly. A star marks what is adsorbed. Each fragment is alone in its cell on a clean face, where a film that grows is crowded and rough. Energies are electronic, with no zero-point energy unless they say so. The slab is Mo100, with its lowest 50 atoms held, in a cell of 1.75 nm² by 25 Å, with a dipole correction. Its k-mesh is 2×2 shifted for structures and 3×3 for energies, which are extrapolated from a Gaussian smearing of 0.2 eV. Each energy had a search for lower electronic states. rev-vdW-DF2's also tested for a magnet, and the other methods have spin only where it found one. Wavenumbers are with the slab held still, so by the reduced mass the stretch of a bond to one of its atoms is too low, by up to about half where that atom is much the lighter. Reactants and products are each at their lowest found, and apart, from runs that aren't among those timed here. Atoms count as bonded within 1.22 times the sum of their covalent radii plus 0.1 Å, and hollows of different stacking aren't told apart.", "search": "The learned potential PET-MAD began 18 scans and 40 guesses with the bonds half made, and refined the lowest, which it also tried at 24 other places. Another learned potential climbed from 32 copies of the lowest tops. DFT tried 1 of the lowest paths, and a lower one may exist. Moves between sites and conformers are taken to be faster than the step. One calculator jumped between all these structures, which is the likely cause of any warning on its trajectory's energy.", "known_errors": ["Against 15 barriers of small molecules on Ru, Rh, Ir and NiAl, derived from measurements (three are those of functionals that match molecular beams, one of them RPBE), the mean absolute error was 0.41 eV (46% of the mean size) in rev-vdW-DF2, 0.50 (55%) in r²SCAN+rVV10, 0.35 (39%) in optB88-vdW and 0.16 (18%) in RPBE. On average rev-vdW-DF2 put the 7 from the gas 0.56 eV (77%) too low, the 5 splittings on the surface 0.29 eV (31%) too low and the 3 recombinations 0.28 eV (22%) too high. In rev-vdW-DF2, 29 differences between them of over 0.2 eV (0.87 on average) were 58% off, and 86% had the right sign. So rev-vdW-DF2 missed our pass mark (0.2 eV and 25%, with differences under 50% off and 85% right in sign). RPBE met it. Trends between faces are barely tested. No measured case had a halogen, a precursor or a large ligand, or was on Mo or a silicide.", "In all 26 whole reactions that were checked against tabulated enthalpies (of metal halides, carbonyls and RuO₄), all four methods put the way from the gaseous precursor to the film too far uphill, by a mean 1.6 to 1.9 eV a molecule (47% to 57% of the mean size). Their spread doesn't show this error, and how it's shared among the steps is unknown.", "A random 162 steps were searched again on PET-MAD alone, about three times as hard and from another seed. In rev-vdW-DF2 its top was over 0.1 eV lower (about 14% of a typical barrier) in 24, and that much higher in 11. Only 10 of the lower ones were converged saddles that lead to the products, and those were at most 0.5 eV lower.", "As a test of the program alone, VASP made r²SCAN+rVV10 single points on the same structures for 1099 steps of smaller fragments without spin. Its barriers differed from our DFT code's by a mean 0.004 eV (0.6% of their mean size), and by at most 0.03."], "outcome": "The top is a saddle that was converged on DFT's forces, with a negative curvature along its mode. DFT relaxations from its two sides gave the structures before and after it. Those could stop at 0.05 eV/Å, so either may be a shelf and no true minimum.", "top_above_the_reactants_eV": {"rev-vdW-DF2": 0.78, "r²SCAN+rVV10": 0.79, "optB88-vdW": 0.81, "RPBE": 0.84, "range": "0.06 eV, 7% of their mean size (0.03 eV without RPBE)"}, "reaction_energy_eV": {"rev-vdW-DF2": 0.28, "r²SCAN+rVV10": 0.22, "optB88-vdW": 0.33, "RPBE": 0.22, "range": "0.11 eV, 42% of their mean size (0.11 eV without RPBE)", "signs": "agree"}, "rates": {"about": "By transition-state theory, at kT/h over the highest in free energy of the top and the two sides, with no tunnelling, diffusion or count of equivalent paths. Where two fragments meet, a constant is per site, and is to be multiplied by both coverages. The adsorbate's atoms vibrate harmonically on a rigid slab, with imaginary modes and those under 50 cm⁻¹ raised to that, which understates the entropy of what is loosely bound.", "°C": [200, 300, 400], "forward": {"rev-vdW-DF2_zero_point_change_to_the_top_eV": -0.07, "rev-vdW-DF2_prefactor_over_the_top_at_300_°C_per_s": "4.9e+12", "log10_rate_constant_per_s": {"rev-vdW-DF2": [5.1, 6.4, 7.4], "r²SCAN+rVV10": [5.0, 6.4, 7.3], "optB88-vdW": [4.7, 6.1, 7.1], "RPBE": [4.5, 5.9, 7.0], "range": [0.6, 0.5, 0.4], "range_without_RPBE": [0.4, 0.3, 0.3]}}, "backward": {"rev-vdW-DF2_zero_point_change_to_the_top_eV": 0.02, "rev-vdW-DF2_prefactor_over_the_top_at_300_°C_per_s": "1.6e+12", "log10_rate_constant_per_s": {"rev-vdW-DF2": [6.7, 7.6, 8.3], "r²SCAN+rVV10": [6.0, 7.1, 7.8], "optB88-vdW": [6.8, 7.7, 8.4], "RPBE": [5.4, 6.6, 7.4], "range": [1.4, 1.1, 1.0], "range_without_RPBE": [0.8, 0.6, 0.6]}}}, "in_rev-vdW-DF2": {"apart": {"Mo(CH2CHCH2)Cp(CO)*": "Mo to 4 Mo; C to 2 Mo (×2); H to 1 Mo; C to 1 Mo; C to 3 Mo; O to 2 Mo", "Mo(CH2CHCH2)(Cp)*": "Mo to 4 Mo; C to 2 Mo; C to 1 Mo (×2); C to 3 Mo; H to 1 Mo", "CO*": "C to 2 Mo; O to 1 Mo"}, "along_the_path": {"before": {"eV_against_the_top_on_the_structures_mesh": -0.55, "parting_Mo1–C20_Å": 2.05, "bonded": "Mo to 4 Mo; C to 2 Mo; H to 1 Mo (×2); C to 1 Mo; C to 3 Mo (×2); O to 1 Mo"}, "top": {"eV_against_the_top_on_the_structures_mesh": 0.0, "parting_Mo1–C20_Å": 2.9, "bonded": "Mo to 4 Mo; C to 2 Mo; H to 1 Mo (×2); C to 1 Mo; C to 3 Mo (×2); O to 1 Mo"}, "after": {"eV_against_the_top_on_the_structures_mesh": -0.09, "parting_Mo1–C20_Å": 3.56, "bonded": "Mo to 4 Mo; C to 2 Mo; H to 1 Mo (×2); C to 1 Mo; C to 3 Mo (×2); O to 1 Mo"}}, "at_the_top": {"bonds_to_the_slab_Å": {"Mo1–Mo(s)": [2.54, 2.69, 2.7, 3.31], "C2–Mo(s)": [2.31, 2.37], "H3–Mo(s)": [2.06], "C5–Mo(s)": [2.17], "C7–Mo(s)": [2.36, 2.39, 2.41], "H8–Mo(s)": [2.12], "C20–Mo(s)": [2.0, 2.25, 2.68], "O21–Mo(s)": [2.27]}, "own_bonds_Å": {"C2–H3": 1.15, "Mo1–C5": 2.44, "C2–C5": 1.47, "C5–C7": 1.5, "C7–H8": 1.15, "Mo1–C10": 2.34, "Mo1–C12": 2.32, "C10–C12": 1.43, "Mo1–C14": 2.34, "C12–C14": 1.43, "Mo1–C16": 2.37, "C14–C16": 1.43, "Mo1–C18": 2.39, "C10–C18": 1.43, "C16–C18": 1.42, "C20–O21": 1.25}, "bader_charge_e": -1.79, "bader_charges_e": {"Mo1": 0.66, "C2": -0.38, "C5": -0.31, "C7": -0.43, "C10": -0.14, "C12": -0.14, "C14": -0.14, "C16": -0.11, "C18": -0.13, "C20": 0.11, "O21": -1.13}, "work_function_eV": {"clean": 4.84, "with_it": 4.17}, "d_band_centre_of_the_bonded_atoms_when_clean_eV": -0.2, "largest_move_of_a_slab_atom_Å": 0.19, "wavenumbers_cm-1": "139i 50 63 82 110 138 162 177 202 252 259 275 311 313 335 338 366 387 455 461 471 567 569 626 684 699 771 783 799 810 827 865 893 918 952 969 990 1030 1031 1043 1058 1099 1110 1123 1205 1229 1280 1329 1339 1341 1394 1401 1408 2393 2478 2771 2921 2977 2987 3114 3126 3137 3150", "structure_Å": "Mo1 0.00 0.00 2.08; C2 3.04 0.80 1.93; H3 4.01 1.40 2.04; H4 3.15 -0.15 2.48; C5 1.85 1.57 2.31; H6 1.43 1.41 3.31; C7 1.83 2.98 1.77; H8 2.80 3.51 2.06; H9 1.01 3.58 2.24; C10 -1.96 0.57 3.24; H11 -2.66 1.34 2.94; C12 -0.84 0.73 4.11; H13 -0.51 1.68 4.54; C14 -0.25 -0.55 4.34; H15 0.62 -0.76 4.96; C16 -1.00 -1.51 3.61; H17 -0.79 -2.58 3.55; C18 -2.06 -0.83 2.95; H19 -2.90 -1.32 2.44; C20 1.40 -2.49 1.57; O21 0.99 -3.45 2.26; Mo(s) -0.44 -1.37 -0.02; Mo(s) -1.34 1.26 0.11; Mo(s) 2.30 -1.40 0.15; Mo(s) 1.49 1.23 0.19; Mo(s) 4.27 1.13 0.01; Mo(s) 0.50 3.82 0.01; Mo(s) 3.26 3.78 0.01; Mo(s) 0.52 -3.94 0.10"}}, "notes": ["Whatever has over nine atoms other than H is in a wider cell than the rest. Each energy is taken against its own cell's clean slab."], "run_times": ["a search for a fragment's poses with the learned potential PET-MAD (121 atoms): 1,028 s on 16 vCPUs (AMD EPYC).", "a search for a step's saddles with the learned potential PET-MAD (121 atoms): 1,417 s on 16 vCPUs (AMD EPYC).", "rev-vdW-DF2 search for a saddle and its ends in our DFT code, with the learned potential PET-MAD choosing the steps (121 atoms): 1,397 s on 16 vCPUs (AMD EPYC).", "rev-vdW-DF2 relaxation of a slab in our DFT code (100 atoms): 112 s on 16 vCPUs (AMD EPYC).", "rev-vdW-DF2 single point on a slab in our DFT code, with a search for lower electronic states, 3 runs (100 to 121 atoms): 64 to 1,172 s each on 16 vCPUs (AMD EPYC).", "r²SCAN+rVV10 single point on a slab in our DFT code, with a search for lower electronic states, 2 runs (100 to 121 atoms): 253 to 511 s each on 16 vCPUs (AMD EPYC).", "optB88-vdW single point on a slab in our DFT code, with a search for lower electronic states, 2 runs (100 to 121 atoms): 78 to 191 s each on 16 vCPUs (AMD EPYC).", "RPBE single point on a slab in our DFT code, with a search for lower electronic states, 2 runs (100 to 121 atoms): 63 to 75 s each on 16 vCPUs (AMD EPYC).", "searches for saddles and their ends with a learned potential, and not DFT (121 atoms): 14 s on one shared H100.", "rev-vdW-DF2 force constants of an adsorbate by finite differences in our DFT code, 4 runs (121 atoms): 1,103 to 1,887 s each on 16 vCPUs (AMD EPYC)."]}